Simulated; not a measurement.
{"formula": "Ca2Rh5GaSi2", "space_group": "P4/mbm", "property": "relaxed structure and formation energy", "method": {"name": "r²SCAN", "program": "dft", "known_error": "On alloys and other crystals with few anions or none in our tests, it missed measured formation enthalpies by 0.05 eV per atom and volumes by 1.5% on average. Its competing phases and elements may have used any of our builds. Put on one zero, their energies agreed within 0.13 meV per atom in nine of ten, but about one magnetic run in fifty ended in another state."}, "notes": ["A learned potential took the relaxation's first steps, and DFT finished it. No distortion of lower symmetry was looked for, except any that an order of spins or orbitals brings, so the crystal may be unstable against one.", "The hull is built from a list of measured and predicted phases of these elements, in the same method. Most of those were relaxed by a learned potential and then loosely by DFT, which in a few left the potential's cell as it was.", "In our tests the cohesive energies of 22 transition metals missed by 0.4 eV per atom on average, and a compound carries its elements' errors in proportion.", "The states at the Fermi level are averaged over about 0.1 eV.", "A label such as Rh1 counts that element's sites, in the structure's order.", "The formation energy is relative to fcc Ca, fcc Rh, α-Ga and diamond Si.", "Our list of phases has no other structure of this formula, so none was compared."], "structure": {"cell": {"a": 9.933, "c": 3.192}, "sites": [["Ca", "4g", 0.1729, 0.6729, 0], ["Rh", "2c", 0, 0.5, 0.5], ["Rh", "8j", 0.0679, 0.207, 0.5], ["Ga", "2a", 0, 0, 0], ["Si", "4g", 0.3725, 0.8725, 0]], "relaxed_in": "r²SCAN", "before_relaxation": {"source": "a calculated one from the Alexandria database", "space_group": "P4/mbm", "cell": {"a": 10.018, "c": 3.213}, "sites": [["Ca", "4g", 0.173, 0.673, 0], ["Rh", "2c", 0, 0.5, 0.5], ["Rh", "8j", 0.0675, 0.2067, 0.5], ["Ga", "2a", 0, 0, 0], ["Si", "4g", 0.3723, 0.8723, 0]]}}, "values": {"formation_energy_eV_per_atom": -0.842, "energy_above_hull_meV_per_atom": 24, "cohesive_energy_eV_per_atom": 5.2, "band_gap_eV": 0.0, "states_at_fermi_level_per_eV_per_atom": 0.26, "unenhanced_sommerfeld_coefficient_mJ_per_K2_per_mol_of_atoms": 0.61, "density_g_per_cm3": 7.6, "volume_Å3_per_atom": 15.75, "magnetic_order": "none", "dimensions_of_bonding": 3, "is_polar": false, "nearest_neighbours_Å": {"Rh–Si": 2.37, "Rh–Ga": 2.69, "Ca–Si": 2.8}, "neighbours": {"Ca": "3 Si (1 at 2.80 and 2 at 3.02 Å), 10 Rh (2 at 2.91, 4 at 3.05 and 4 at 3.11 Å) and 2 Ca at 3.19 Å", "Rh1": "4 Si at 2.40 Å, 4 Ca at 2.91 Å and 4 Rh at 2.99 Å", "Rh2": "2 Si at 2.37 Å (85° apart), 2 Ga at 2.69 Å, 3 Rh (1 at 2.99 and 2 at 3.06 Å) and 4 Ca (2 at 3.05 and 2 at 3.11 Å)", "Ga": "8 Rh at 2.69 Å [cube]", "Si": "6 Rh (4 at 2.37 and 2 at 2.40 Å) and 3 Ca (1 at 2.80 and 2 at 3.02 Å)"}, "shortest_distances_of_other_pairs_Å": {"Ga–Ga": 3.19, "Si–Si": 3.19, "Ca–Ga": 3.68, "Ga–Si": 3.91}, "lowest_mixture_of_other_formulas": [{"formula": "CaRh3Si2", "space_group": "Imma", "share_of_atoms": 0.6, "formation_energy_eV_per_atom": -0.993, "structure_is_from": "our own calculations"}, {"formula": "CaRh2Ga", "space_group": "P6_3/mmc", "share_of_atoms": 0.4, "formation_energy_eV_per_atom": -0.677, "structure_is_by_analogy": true}], "energy_above_that_mixture_meV_per_atom": 24}, "notes_on_the_results": {"notes": ["No lower state came from starting with parallel spins.", "Its electrons could fill whole bands, but these overlap the next by at least 0.72 eV."]}, "run_times": {"relaxation_and_ground_state": ["The learned potential PET-MAD, first guess at the structure, which DFT may not use (20 atoms): 9 s on 4 vCPUs (AMD EPYC).", "r²SCAN single point, 4 runs (20 atoms): from 27 s (108 k-points, light settings) to 54 s (108 k-points, spin-polarised, light settings) on 4 vCPUs (Intel Xeon), summing to 2.8 min.", "r²SCAN single point (20 atoms, 288 k-points): 17 s on 16 vCPUs (Intel Xeon).", "r²SCAN relaxation, 2 runs (20 atoms): 6 s (126 k-points, 5 steps) and 29 s (288 k-points, 4 steps) on 16 vCPUs.", "r²SCAN single point with band energies (20 atoms, 144 k-points, bands at 102 k-points): 22 s on 16 vCPUs (Intel Xeon).", "Together these used 31 vCPU-minutes."]}}